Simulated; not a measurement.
{"formula": "CeFe4P12", "space_group": "Im-3", "property": "band gap under pressure", "method": {"name": "r²SCAN, from cells of slightly less and more volume with the shape and atoms relaxed, at 0 K", "program": "dft", "known_error": "In our tests of r²SCAN on nine mostly stiff crystals without moments, the gap's dE/d ln V was on average 1.0 eV from the measured one and its dE/dP 7 meV per GPa, though a soft crystal's error per GPa can be many times that."}, "notes": ["The remaining notes are on the crystal's structure and ground state.", "r²SCAN leaves the 4f electron of trivalent Ce at the Fermi level, which can make an insulator a metal. A partly filled 4f shell has several states in r²SCAN, and a calculation can end in one that is up to 0.1 eV per atom above the lowest."], "values": {"gap_slope_with_pressure_meV_per_GPa": 9.9, "gap_slope_with_log_volume_eV": -1.67, "least_direct_gap_slope_with_log_volume_eV": -2.24, "hydrostatic_bulk_modulus_GPa": 169}, "measured": ["Measured: bulk modulus 162 GPa (filled skutterudite, high-pressure X-ray diffraction)."], "structure": {"cell": {"a": 7.761}, "sites": [["Ce", "2a", 0, 0, 0], ["Fe", "8c", 0.25, 0.25, 0.25], ["P", "24g", 0, 0.151, 0.3513]], "relaxed_in": "r²SCAN", "starting_structure": "a calculated one from the Materials Project"}, "ground_state": {"method": "r²SCAN", "program": "dft", "energy_above_hull_meV_per_atom": 0, "band_gap_eV": 0.55, "magnetic_order": "none"}, "notes_on_the_results": {"notes": ["With 2% less and more volume (steps of 0.02 in ln V), and the shape and atoms relaxed, the pressure changes by +3.53 and −3.22 GPa, which is a bulk modulus of 169 GPa.", "The r²SCAN gap changes by +34 meV when squeezed and by −33 meV when stretched, so dE/d ln V is −1.67 eV and dE/dP is 9.9 meV per GPa.", "The least direct gap changes by +46 meV when squeezed and by −44 meV when stretched, so its dE/d ln V is −2.24 eV and its dE/dP is 13.3 meV per GPa.", "The remaining notes are on the crystal's structure and ground state.", "At its size, the gap in r²SCAN is typically 20 to 40% too narrow, by our tests, and can be under half the real one."]}, "run_times": {"this_property": ["r²SCAN relaxation in a fixed cell, 3 runs (17 atoms, 6×6×6 k-mesh): from 14 s (2 steps) to 18 s (3 steps) on 16 vCPUs (AMD EPYC), summing to 48 s.", "r²SCAN single point with band energies, 3 runs (17 atoms, 5×5×5 k-mesh, bands at 26 k-points): 12 to 16 s each on 4 vCPUs (AMD EPYC), summing to 44 s.", "Together these used 16 vCPU-minutes."]}}